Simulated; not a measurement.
{"material": "amorphous La₀.₇Ba₀.₃O₁.₁₆N₀.₁₃ on GaN", "family": "amorphous insulators on GaN and silicon carbide", "design": {"channel": "GaN", "host": "La", "guest": "Ba", "share": 0.3, "nitrogen": 0.1}, "what": "one cell of amorphous La₀.₇Ba₀.₃O₁.₁₆N₀.₁₃", "formula": "Ba12La28N6O45", "method": "Quenched from the melt with the learned potential PET-MAD, which also gave the vibrations, and relaxed with its cell in r²SCAN (our DFT code). The gap with vibrations is from one snapshot, so its difference from the gap at rest is noisy. A gap is at Γ. It passes over one filled level for every 20 anions, and up to as many empty ones that are spread over fewer than ten atoms. The optical permittivity is from r²SCAN in VASP.", "check_against_measurements": {"summary": "Barriers for holes were compared with 18 photoemission values from three groups, mostly of simple oxides on GaN. A change of insulator within one group's values was 0.63 eV off, against 1.03 eV for predicting no change, but among the metal oxides alone it was hardly better than predicting no change. Barriers for electrons failed the same check (1.6 eV off, no better than no change), and oxynitrides, the interface's own dipole and the other properties are unchecked.", "properties": {"barrier for holes": {"bar": "missed, with an error in a change of 0.63 eV, where 0.5 was allowed and predicting no change gives 1.03", "least_change_taken_as_resolved": "0.65 eV"}}, "failed": {"barrier for electrons": "an error in a change of 1.63 eV, against a bar of 0.50 and 1.60 for predicting no change"}}, "known_limit": "Against 12 measured cases on GaN and SiC, ten of this method's conduction edges were within about 0.8 eV, as often high as low. MgO's was about 3 eV too low, and that of an oxide of Al and Ti 1.5 eV too high. So a change in the barrier for electrons between insulators was no better than predicting none.", "caveats": ["By our own rule, a cell is partly crystallised if its cations' strongest Bragg peak is over half a perfect crystal's. Glassy ones have 0.15 to 0.4 of it, and some lie between.", "The hybrid's gaps of these glasses can miss those of real films by about 2 eV either way. Silica's is 9.9 eV against a measured 8.9 (Afanas'ev and Stesmans, 2000), and MgO's barriers on GaN are 2.3 eV for holes and 0.1 for electrons, against a measured 1.2 and 2.8 (Supardan and colleagues, 2019)."], "quench_ps": 13.8, "partly_crystallised": false, "density_g_cm3": 5.311, "optical_permittivity_zz": 4.102, "gap_ev": {"r2scan": 1.788, "hse06": 2.506, "dielectric_dependent_pbe0": 3.181, "dielectric_dependent_pbe0_with_vibrations": 3.21}, "cations": {"Ba": {"anions_around": 4.833, "median_bond_angstrom": 2.684}, "La": {"anions_around": 5.25, "median_bond_angstrom": 2.419}}, "largest_force_left_ev_angstrom": 0.052, "structure_from_learned_potential": {"lattice_angstrom": [[12.524, 0.0, 0.0], [0.0, 12.524, 0.0], [0.0, 0.0, 12.524]], "sites_fractional": [["La", 0.9064, 0.6649, 0.3444], ["Ba", 0.4807, 0.8297, 0.4814], ["La", 0.4102, 0.5297, 0.5816], ["O", 0.5547, 0.4846, 0.1454], ["La", 0.1097, 0.8473, 0.8892], ["La", 0.7669, 0.2, 0.2265], ["O", 0.1911, 0.8437, 0.0654], ["O", 0.0559, 0.6588, 0.9032], ["Ba", 0.9486, 0.0966, 0.4504], ["La", 0.169, 0.3399, 0.0491], ["La", 0.327, 0.0121, 0.7811], ["La", 0.5679, 0.073, 0.9472], ["N", 0.7327, 0.7457, 0.1696], ["O", 0.4213, 0.9448, 0.9355], ["La", 0.0581, 0.1029, 0.7526], ["La", 0.9627, 0.3934, 0.276], ["O", 0.0368, 0.4977, 0.6797], ["Ba", 0.627, 0.5145, 0.8067], ["N", 0.239, 0.4879, 0.9511], ["O", 0.5783, 0.2285, 0.2748], ["O", 0.1113, 0.4646, 0.1673], ["O", 0.4903, 0.3915, 0.9294], ["Ba", 0.628, 0.5779, 0.309], ["La", 0.5819, 0.7895, 0.0656], ["O", 0.5024, 0.0506, 0.4492], ["La", 0.2293, 0.1966, 0.2811], ["Ba", 0.5941, 0.0607, 0.6486], ["O", 0.8635, 0.2685, 0.3832], ["O", 0.8038, 0.4085, 0.8579], ["La", 0.4939, 0.0534, 0.2646], ["O", 0.3108, 0.0266, 0.2719], ["Ba", 0.5161, 0.2909, 0.4553], ["Ba", 0.8109, 0.9439, 0.8257], ["O", 0.9451, 0.5091, 0.4409], ["La", 0.171, 0.8093, 0.6], ["O", 0.2493, 0.64, 0.609], ["N", 0.2777, 0.4112, 0.6708], ["La", 0.7175, 0.7219, 0.6027], ["O", 0.1663, 0.1516, 0.1128], ["O", 0.7043, 0.1156, 0.8244], ["O", 0.0044, 0.2224, 0.6156], ["N", 0.319, 0.344, 0.1671], ["La", 0.7275, 0.8782, 0.2932], ["La", 0.8086, 0.2404, 0.9278], ["O", 0.1539, 0.3948, 0.3986], ["O", 0.795, 0.6336, 0.9374], ["N", 0.7438, 0.7435, 0.422], ["O", 0.1793, 0.0303, 0.8973], ["O", 0.5187, 0.3958, 0.6651], ["La", 0.9087, 0.5555, 0.8151], ["O", 0.3343, 0.2307, 0.4411], ["La", 0.1811, 0.2822, 0.5584], ["Ba", 0.1952, 0.8091, 0.2819], ["O", 0.9441, 0.8899, 0.972], ["O", 0.4443, 0.1179, 0.0928], ["O", 0.278, 0.8633, 0.4625], ["O", 0.0123, 0.7083, 0.1921], ["O", 0.5354, 0.6679, 0.6184], ["O", 0.0392, 0.9246, 0.7082], ["Ba", 0.8698, 0.3812, 0.5781], ["La", 0.5031, 0.2998, 0.1138], ["O", 0.0725, 0.7158, 0.4517], ["O", 0.7891, 0.5713, 0.6781], ["La", 0.2919, 0.4743, 0.2889], ["Ba", 0.4718, 0.7887, 0.7839], ["Ba", 0.7499, 0.4791, 0.0681], ["La", 0.4119, 0.5364, 0.0277], ["N", 0.8966, 0.2838, 0.1199], ["La", 0.4034, 0.3172, 0.7835], ["O", 0.4475, 0.4886, 0.4068], ["O", 0.6644, 0.9111, 0.9717], ["O", 0.6621, 0.8759, 0.6827], ["La", 0.2863, 0.007, 0.0606], ["O", 0.6667, 0.2086, 0.052], ["O", 0.5456, 0.878, 0.2414], ["La", 0.1431, 0.6265, 0.0749], ["O", 0.1376, 0.1237, 0.424], ["O", 0.8406, 0.0323, 0.2623], ["O", 0.2536, 0.8167, 0.7688], ["La", 0.108, 0.5447, 0.5131], ["O", 0.5136, 0.6599, 0.9373], ["Ba", 0.9849, 0.0632, 0.0807], ["O", 0.2988, 0.6258, 0.1802], ["La", 0.3133, 0.0475, 0.4931], ["O", 0.9407, 0.1225, 0.8872], ["O", 0.2353, 0.1264, 0.6574], ["La", 0.881, 0.745, 0.0556], ["O", 0.4158, 0.9473, 0.6333], ["O", 0.4627, 0.1406, 0.7953], ["La", 0.1931, 0.546, 0.7785], ["O", 0.8282, 0.5192, 0.2481]]}, "structure_after_r2scan": {"lattice_angstrom": [[12.814, -0.143, 0.061], [-0.143, 12.571, -0.518], [0.061, -0.518, 12.33]], "sites_fractional": [["La", 0.9108, 0.6585, 0.3548], ["Ba", 0.4643, 0.8106, 0.4615], ["La", 0.4098, 0.5298, 0.5805], ["O", 0.5589, 0.5033, 0.1485], ["La", 0.1224, 0.8458, 0.8848], ["La", 0.76, 0.1772, 0.224], ["O", 0.1846, 0.8602, 0.0602], ["O", 0.0378, 0.6567, 0.9253], ["Ba", 0.9599, 0.0984, 0.4343], ["La", 0.2019, 0.3265, 0.0439], ["La", 0.3076, 0.0308, 0.7715], ["La", 0.5523, 0.0808, 0.9372], ["N", 0.76, 0.7444, 0.1719], ["O", 0.3924, 0.9587, 0.9117], ["La", 0.0562, 0.1104, 0.756], ["La", 0.9529, 0.3798, 0.2597], ["O", 0.0269, 0.4995, 0.6825], ["Ba", 0.6218, 0.5008, 0.8109], ["N", 0.2412, 0.4883, 0.9552], ["O", 0.5775, 0.2209, 0.2795], ["O", 0.0946, 0.4373, 0.1453], ["O", 0.4735, 0.3832, 0.9389], ["Ba", 0.6352, 0.5621, 0.3336], ["La", 0.619, 0.7761, 0.0551], ["O", 0.4975, 0.0359, 0.4446], ["La", 0.2468, 0.2238, 0.2984], ["Ba", 0.5874, 0.0506, 0.6454], ["O", 0.8615, 0.2586, 0.3775], ["O", 0.8023, 0.4249, 0.8803], ["La", 0.5011, 0.0437, 0.2546], ["O", 0.3233, 0.0396, 0.276], ["Ba", 0.5243, 0.2831, 0.4726], ["Ba", 0.793, 0.9457, 0.8407], ["O", 0.9589, 0.4966, 0.4323], ["La", 0.1999, 0.7987, 0.5829], ["O", 0.2855, 0.6255, 0.4861], ["N", 0.2738, 0.4364, 0.6709], ["La", 0.7041, 0.7181, 0.6125], ["O", 0.1672, 0.1651, 0.1377], ["O", 0.696, 0.1171, 0.8211], ["O", 0.0032, 0.2166, 0.6173], ["N", 0.3291, 0.3569, 0.1738], ["La", 0.7309, 0.8696, 0.307], ["La", 0.7993, 0.2457, 0.9346], ["O", 0.1799, 0.3934, 0.3993], ["O", 0.7867, 0.675, 0.9342], ["N", 0.7477, 0.7361, 0.4336], ["O", 0.1704, 0.0426, 0.9128], ["O", 0.5101, 0.3954, 0.6684], ["La", 0.8935, 0.5656, 0.8139], ["O", 0.342, 0.2313, 0.4784], ["La", 0.1794, 0.2901, 0.5727], ["Ba", 0.1918, 0.8084, 0.2608], ["O", 0.9582, 0.8923, 0.9467], ["O", 0.4418, 0.1243, 0.0929], ["O", 0.2761, 0.8661, 0.4327], ["O", 0.0131, 0.7017, 0.2006], ["O", 0.5279, 0.6759, 0.6067], ["O", 0.1259, 0.9398, 0.6971], ["Ba", 0.875, 0.3798, 0.571], ["La", 0.5095, 0.309, 0.1274], ["O", 0.0628, 0.7127, 0.4738], ["O", 0.7741, 0.5607, 0.6748], ["La", 0.3112, 0.5006, 0.3084], ["Ba", 0.4577, 0.79, 0.79], ["Ba", 0.7484, 0.5198, 0.0753], ["La", 0.4119, 0.5414, 0.0337], ["N", 0.879, 0.2562, 0.1198], ["La", 0.3859, 0.3211, 0.7779], ["O", 0.4669, 0.4687, 0.4069], ["O", 0.6452, 0.9279, 0.9774], ["O", 0.6508, 0.8782, 0.6962], ["La", 0.2818, 0.0215, 0.0651], ["O", 0.6559, 0.2105, 0.0493], ["O", 0.5618, 0.8662, 0.2318], ["La", 0.1334, 0.5979, 0.0809], ["O", 0.1496, 0.1315, 0.4297], ["O", 0.8436, 0.0156, 0.2602], ["O", 0.236, 0.7281, 0.7568], ["La", 0.1106, 0.5436, 0.5149], ["O", 0.5151, 0.6543, 0.9323], ["Ba", 0.9949, 0.075, 0.0695], ["O", 0.2902, 0.6297, 0.1826], ["La", 0.3124, 0.0443, 0.4766], ["O", 0.9301, 0.1263, 0.8826], ["O", 0.226, 0.1921, 0.7219], ["La", 0.9076, 0.7628, 0.0583], ["O", 0.3786, 0.9174, 0.6311], ["O", 0.4544, 0.1432, 0.7774], ["La", 0.1817, 0.5504, 0.7922], ["O", 0.8236, 0.5079, 0.2566]]}, "run_times": ["r²SCAN and HSE06 on the channel's crystal in our DFT code (4 atoms): 11 s on 16 vCPUs (Intel Xeon).", "melt, quench and vibrations of the glass with PET-MAD, 6 runs (91 atoms): 1,677 to 2,306 s each on 4 vCPUs (AMD EPYC).", "r²SCAN relaxation of the glass in our DFT code, 6 runs (91 atoms): 162 to 432 s each on 16 vCPUs (AMD EPYC).", "levels of the glass in our DFT code, once with HSE06 and twice with dielectric-dependent PBE0, 6 runs (91 atoms): 323 to 631 s each on 16 vCPUs (AMD EPYC, Intel Xeon).", "melt and quench of the insulator on the channel with PET-MAD, 10 runs (268 atoms): 1,029 to 1,307 s each on 16 vCPUs (AMD EPYC, Intel Xeon).", "r²SCAN relaxation of the stack in our DFT code, 10 runs (358 atoms): 549 to 4,227 s each on 16 vCPUs (AMD EPYC, Intel Xeon)."]}